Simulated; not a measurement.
{"formula": "VAg3Au12", "space_group": "P4/mmm", "property": "relaxed structure and formation energy", "method": {"name": "r²SCAN", "program": "dft", "known_error": "On magnetic metals in our tests, it missed measured formation enthalpies by 0.08 eV per atom and volumes by 2% on average. Its competing phases and elements may have used any of our builds. Put on one zero, their energies agreed within 0.13 meV per atom in nine of ten, but about one magnetic run in fifty ended in another state."}, "notes": ["A learned potential took the relaxation's first steps, and DFT finished it. No distortion of lower symmetry was looked for, except any that an order of spins or orbitals brings, so the crystal may be unstable against one.", "The values with spin–orbit coupling rest on a further run, with no atom moved and the spins started along c. All the others leave it out.", "The hull is built from a list of measured and predicted phases of these elements, in the same method. Most of those were relaxed by a learned potential and then loosely by DFT, which in a few left the potential's cell as it was.", "In our tests the cohesive energies of 22 transition metals missed by 0.4 eV per atom on average, and a compound carries its elements' errors in proportion.", "The states at the Fermi level are averaged over about 0.1 eV.", "A label such as Ag1 counts that element's sites, in the structure's order.", "The formation energy is relative to bcc V, fcc Ag and fcc Au.", "Our list of phases has no other structure of this formula, so none was compared.", "r²SCAN can give a metal moments that are too large, or that the real one lacks, and can choose the wrong order."], "values": {"formation_energy_eV_per_atom": -0.054, "energy_above_hull_meV_per_atom": 24, "cohesive_energy_eV_per_atom": 3.45, "band_gap_eV": 0.0, "states_at_fermi_level_per_eV_per_atom": 0.36, "unenhanced_sommerfeld_coefficient_mJ_per_K2_per_mol_of_atoms": 0.84, "density_g_per_cm3": 16.39, "volume_Å3_per_atom": 17.34, "magnetic_order": "antiferromagnetic", "kind_of_order_is_decided_in_this_method": true, "net_moment_μB_per_formula_unit": 0.0, "formation_energy_with_spin_orbit_eV_per_atom": -0.058, "band_gap_with_spin_orbit_eV": 0.0, "states_at_fermi_level_with_spin_orbit_per_eV_per_atom": 0.38, "dimensions_of_bonding": 3, "is_polar": false, "nearest_neighbours_Å": {"Au–Au": 2.86, "V–Au": 2.86, "Ag–Au": 2.91}, "neighbours": {"V": "12 Au (8 at 2.86 and 4 at 2.91 Å) [cuboctahedron]", "Ag1 and Ag2": "12 Au at 2.91 to 2.93 Å [cuboctahedron]", "Au1": "8 Au at 2.86 Å and 4 V at 2.91 Å [cuboctahedron]", "Au2, Au3 and Au5": "8 Au at 2.91 to 2.93 Å and 4 Ag at 2.91 Å [cuboctahedron]", "Au4": "2 V at 2.86 Å, 8 Au (2 at 2.86, 4 at 2.91 and 2 at 2.93 Å) and 2 Ag at 2.93 Å [cuboctahedron]"}, "lowest_mixture_of_other_formulas": [{"formula": "AgAu3", "space_group": "Pm-3m", "share_of_atoms": 0.75, "formation_energy_eV_per_atom": -0.06, "structure_is_from": "the Materials Project"}, {"formula": "VAu3", "space_group": "P4/mmm", "share_of_atoms": 0.25, "formation_energy_eV_per_atom": -0.134, "structure_is_from": "Alexandria"}], "energy_above_that_mixture_meV_per_atom": 24}, "structure": {"cell": {"a": 4.116, "c": 16.37}, "sites": [["V", "1a", 0, 0, 0], ["Ag", "1b", 0, 0, 0.5], ["Ag", "2g", 0, 0, 0.2491], ["Au", "1c", 0.5, 0.5, 0], ["Au", "1d", 0.5, 0.5, 0.5], ["Au", "2h", 0.5, 0.5, 0.2487], ["Au", "4i", 0, 0.5, 0.1217], ["Au", "4i", 0, 0.5, 0.3744]], "relaxed_in": "r²SCAN", "before_relaxation": {"source": "a calculated one from the Alexandria database", "space_group": "P4/mmm", "cell": {"a": 4.16, "c": 16.486}, "sites": [["V", "1a", 0, 0, 0], ["Ag", "1b", 0, 0, 0.5], ["Ag", "2g", 0, 0, 0.2488], ["Au", "1c", 0.5, 0.5, 0], ["Au", "1d", 0.5, 0.5, 0.5], ["Au", "2h", 0.5, 0.5, 0.2481], ["Au", "4i", 0, 0.5, 0.1211], ["Au", "4i", 0, 0.5, 0.3742]]}}, "run_times": {"relaxation_and_ground_state": ["The learned potential PET-OMat, first guess at the structure, which DFT may not use (16 atoms): 11 s on 4 vCPUs (AMD EPYC).", "r²SCAN single point, 2 runs (16 atoms): 26 s (196 k-points, light settings) and 63 s (32 k-points, spin-polarised) on 4 vCPUs (Intel Xeon).", "r²SCAN single point, 10 runs (spin-polarised): from 20 s (16 atoms, 256 k-points, light settings) to 2.0 min (32 atoms, 288 k-points) on 16 vCPUs (Intel Xeon), summing to 9.5 min.", "r²SCAN relaxation (16 atoms, 243 k-points, spin-polarised, 4 steps): 21 s on 16 vCPUs (AMD EPYC).", "r²SCAN single point with band energies (32 atoms, 288 k-points, bands at 62 k-points, spin-polarised): 2.6 min on 16 vCPUs (Intel Xeon).", "r²SCAN single point with density of states (32 atoms, 49 k-points, 392-point k-mesh for the density of states, spin-polarised): 83 s on 16 vCPUs (Intel Xeon).", "r²SCAN+SOC single point with density of states (32 atoms, 49 k-points, 392-point k-mesh for the density of states): 5.9 min on 16 vCPUs (Intel Xeon).", "Together these used 5.4 vCPU-hours."]}}